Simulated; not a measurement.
{"formula": "AgMnInCl6", "space_group": "P4_2nm", "property": "altermagnetism and spin splitting", "method": {"name": "r²SCAN+U (U = 1.7 eV on Mn)", "program": "dft", "known_error": "Its classing of a given order agreed with a second analysis for all 137 antiferromagnets in our tests, so it is as sure as the calculated order and structure."}, "notes": ["These values belong to the calculated collinear order, which may well not be the real one, and another order would have others.", "In the calculated order, spins are opposed in half of the Mn–Mn pairs at 6.17 Å and in half at 7.24 Å. The real crystal's pattern can be another.", "The remaining notes are on the crystal's structure and ground state.", "In our tests on five chlorides and bromides, the gap in r²SCAN with a U was up to 1.5 eV too narrow.", "r²SCAN+U can choose the wrong magnetic order, or give one to a crystal that really has none."], "values": {"is_altermagnet": false, "largest_spin_moment_within_a_sphere_μB": 4.51, "best_other_order_less_best_altermagnet_meV_per_magnetic_atom": -1.1}, "structure": {"cell": {"a": 6.173, "c": 11.542}, "sites": [["Ag", "2a", 0, 0, 0], ["Mn", "2a", 0, 0, 0.3304], ["In", "2a", 0, 0, 0.6667], ["Cl", "4c", 0.1875, 0.1875, 0.4993], ["Cl", "4c", 0.206, 0.206, 0.174], ["Cl", "4c", 0.2034, 0.2034, 0.823]], "relaxed_in": "r²SCAN+U (U = 1.7 eV on Mn)", "starting_structure": "a calculated one from the Alexandria database"}, "ground_state": {"method": "r²SCAN+U", "program": "dft", "energy_above_hull_meV_per_atom": 30, "magnetic_order": "antiferromagnetic"}, "notes_on_the_results": {"notes": ["It isn't an altermagnet, since a translation takes one spin's atoms to the other's, which makes the two spins' bands the same at every k-point. Of the orders that were searched, the best altermagnet lies 1.1 meV per Mn higher. That compares the best order of each sort on the structure and k-points of the search's rougher runs, and so leaves out what each gains by relaxing."]}}